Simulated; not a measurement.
{"formula": "BaLa8Co4", "space_group": "I4/m", "property": "orbital make-up of the electronic states", "method": {"name": "r²SCAN, with Löwdin's projections of the states", "program": "our DFT code", "known_error": "In our tests on 61 crystals, our DFT code and VASP agreed within 0.05 eV on a centre and 1 point on a share nine times in ten, but another choice of orbitals often changes a share by 10 to 60% of itself, and typically moves a centre by 0.1 eV, or by 0.3 for an early metal's d and 0.7 for a metal's p."}, "notes": ["Our DFT code projects the states on free atoms' orbitals, made orthogonal by Löwdin's method, and our own script averages over energy, so counts and shares are approximate.", "A shell's centre is the mean energy of the middle 80% of its filled states, over all its element's atoms, and its marks are the means around their 10% and 90% points. Its count includes its share of the bonds, so a formally empty shell has one too.", "Energies are from the Fermi level, and states are counted down to −12 eV, or −17 for Ba 5p and La 5d. A shell may have gaps between its marks, so its centre is a mean and needn't be a level. Weight in a distant band can pull a mark far out, and the centre too.", "Densities of states are of both spins, and are converged to about 5%, except beside narrow peaks and in dips. Those at the Fermi level are averaged over about 0.1 eV, so beside a steep edge they take in its tail.", "The rest of the states lies in shells that aren't named, such as most elements' outer s, or in no orbital, as between the atoms. Most metals' empty p shells aren't projected on, so their neighbours' counts and shares take in part of that weight.", "The empty d shell of Ba is projected on for the shares, and not for the counts.", "The d shells of Ba and La are wide enough to take in part of the neighbours' states, so their weight in the filled states and at the Fermi level can be too high.", "The f shell of La is empty in the free atom, so its count is mixed in from other states, and its weight in the filled states and at the Fermi level depends much on the projection.", "These states are calculated without spin–orbit coupling, which would split Ba 5p.", "The remaining notes are on the crystal's structure and ground state.", "r²SCAN puts the magnetic metals Cr, Fe and Co too low in energy beside many of their compounds, so one that has been made can seem unstable, most of all where that element is among its competing phases."], "values": {"filled_shells": {"Ba 5p": {"electrons_per_atom": 5.9, "centre_eV": -14.48, "lower_mark_eV": -14.6, "upper_mark_eV": -14.4}, "La 5d": {"electrons_per_atom": 2.3, "centre_eV": -1.6, "lower_mark_eV": -2.6, "upper_mark_eV": -0.3}, "La 4f": {"electrons_per_atom": 0.2, "centre_eV": -1.42, "lower_mark_eV": -2.2, "upper_mark_eV": -0.3}, "Co 3d": {"electrons_per_atom": 8.0, "centre_eV": -1.68, "lower_mark_eV": -2.2, "upper_mark_eV": -1.2}}, "states_at_the_fermi_level_per_eV_per_atom": 0.75, "mean_states_per_eV_per_atom_in_ranges_from_the_fermi_level": {"−1.5 to 0 eV": 1.2, "−0.3 to 0 eV": 0.74, "0 to 0.3 eV": 0.98, "0 to 1.5 eV": 1.57}, "shares_at_the_fermi_level_percent": {"La 5d": 57, "Ba 5d": 12, "Co 3d": 9, "La 4f": 6, "the rest": 17}, "states_at_the_fermi_level_per_eV_per_atom_of_its_element": {"Ba 5d": 1.15, "La 5d": 0.7, "La 4f": 0.067, "Co 3d": 0.22}}, "structure": {"cell": {"a": 13.904, "c": 4.291}, "sites": [["Ba", "2a", 0, 0, 0], ["La", "8h", 0.0421, 0.3369, 0], ["La", "8h", 0.3021, 0.348, 0], ["Co", "8h", 0.1468, 0.6728, 0]], "relaxed_in": "r²SCAN", "starting_structure": "a calculated one from the Alexandria database"}, "ground_state": {"method": "r²SCAN", "program": "our DFT code", "energy_above_hull_meV_per_atom": 86, "magnetic_order": "none"}, "notes_on_the_results": {"notes": ["Within 1.5 eV of the Fermi level the density of states, per eV and atom and averaged over about 0.1 eV, is highest (4.10) at the lower end of that range. Within 1.5 eV of the Fermi level it is lowest (0.54) at −0.65 eV."]}, "run_times": {"this_property": ["Our DFT code, r²SCAN single point with density of states, 2 runs (13 atoms, 9×9×9 k-mesh, 16×16×16 k-mesh for the density of states): 4.1 to 4.5 min each on 16 vCPUs (AMD EPYC).", "Of these, the runs added for the analysis of the shells (methods run: r²SCAN) used 65 vCPU-minutes.", "Of these, the runs added for the analysis of the Fermi level (methods run: r²SCAN) used 72 vCPU-minutes.", "A calculation may also rest on runs that weren't added for it."]}}